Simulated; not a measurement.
{"material": "amorphous Zn₇₄In₁₆W₁₀ oxide", "family": "amorphous oxide semiconductors", "design": {"base": "Zn", "second": "In", "second_percent": 16, "third": "W", "third_percent": 10, "fourth": null, "fourth_percent": 0}, "nominal_atomic_percent": {"In": 7.02, "O": 56.14, "W": 4.39, "Zn": 32.46}, "method": "One cell of this glass, which learned potentials quenched from the melt and DFT then relaxed. One cell's values scatter about the glass's. Springs kept the hot anions from pairing. So fast a quench leaves more disorder than a real glass has, and the composition may really crystallise or unmix. VASP then calculated the cells in r²SCAN+rVV10 at one k-point, without spin. A cell counts as relaxed if no force is over 0.15 eV/Å. A learned potential proposes how the ions follow a strain or a field, and directions in which it slides are pinned. That can leave one cell's modulus a fifth too high. The moduli are Voigt's averages, an upper bound. Neighbours are counted within 1.32 times the cation's usual distance to its three nearest anions, and their means are over the cations. The mean bond length averages each kind of bond's median. The formation energy is from the elements' crystals and molecules, whose runs had their own cutoff and k-meshes, with no correction. The electrons' responses are plain r²SCAN's. ε∞ is from our DFT code, by perturbation theory on a 3×3×3 mesh, with the cells as VASP had relaxed them. The ions' part of κ is VASP's, with Born charges from a finite field at one k-point. The spectrum is VASP's, of independent electrons on a 3×3×3 mesh, with the empty bands raised by HSE06's shift. Tauc's line is fitted where α is 30,000 to 200,000 per cm, and no gap is given where it ends well below the cells' lowest transitions. The index is at 633 nm, from our DFT code's ε∞, with that spectrum's dispersion.", "check_against_measurements": {"summary": "Against measurements on dense films and bulk glasses of oxides and oxynitrides, this method's mean error, and its root-mean-square error in a change, were: density 1% low and 5% (45 cases); Young's modulus 18% low and 21% (29 cases); index 1% high and 3% (34 cases); dielectric constant κ 3% low and 37% (76 cases); Tauc gap 13% low and 23% (31 cases, and 1 with no value). Over amorphous materials of all sorts, they were 1% high and 2% for 50 bond lengths, and 1% high and 13% for 53 coordination numbers. No formation energy or thermal conductivity was compared. Those cases had ε∞ from VASP's finite field at one k-point, so the index and κ with our DFT code's ε∞ haven't been compared with measurements.", "properties": {"density": {"bar": "met", "least_change_taken_as_resolved": "12%"}, "Young's modulus": {"bar": "missed, with an error in a change of 21% (23% among films), against a bar of 11% and 64% for predicting no change", "least_change_taken_as_resolved": "26%"}, "refractive index": {"bar": "missed, with an error in a change of 4.1% among films, against a bar of 3.5% and 19% for predicting no change", "least_change_taken_as_resolved": "7%"}, "dielectric constant κ": {"bar": "missed, with an error in a change of 37% (45% among films), against a bar of 15% and 90% for predicting no change", "least_change_taken_as_resolved": "57%"}, "mean bond length": {"bar": "missed, with an error in a change of 2.7% among films, against a bar of 2% and 22% for predicting no change", "least_change_taken_as_resolved": "4%"}, "mean coordination number": {"bar": "missed, with an error in a change of 13% (15% among films), against a bar of 10% and 69% for predicting no change", "least_change_taken_as_resolved": "17%"}}}, "atoms_in_the_cell": {"In": 6, "O": 57, "W": 5, "Zn": 33}, "density_g_per_cm3": 6.337, "youngs_modulus_gpa": 95.729, "mean_coordination": 4.682, "mean_bond_length_angstrom": 2.011, "formation_energy_ev_per_atom": -1.728, "static_dielectric_constant": 17.779, "refractive_index": 2.171, "bulk_modulus_gpa": 106.848, "shear_modulus_gpa": 35.437, "electronic_dielectric_constant": 4.455, "hse06_gap_between_levels_at_gamma_ev": 2.864, "failures": [], "structure_from_the_learned_potential": {"cubic_cell_side_angstrom": 10.722, "positions_angstrom": {"In": [[3.089, 4.71, 8.33], [7.915, 6.188, 1.586], [3.521, 1.741, 6.518], [1.748, 6.778, 10.551], [0.818, 9.904, 8.466], [10.418, 3.943, 9.533]], "O": [[0.098, 10.038, 6.538], [9.33, 1.35, 5.463], [5.314, 5.017, 4.764], [4.134, 10.275, 6.372], [10.686, 6.766, 6.236], [7.38, 9.492, 6.978], [6.426, 5.974, 7.886], [1.822, 1.266, 7.626], [6.597, 2.199, 3.068], [9.196, 5.016, 8.139], [6.084, 3.953, 9.776], [10.046, 10.056, 0.519], [9.717, 2.882, 2.428], [6.652, 4.622, 1.837], [10.127, 4.201, 5.264], [2.977, 1.871, 1.98], [7.314, 3.232, 6.022], [4.092, 8.773, 0.322], [5.4, 1.637, 0.318], [4.276, 0.849, 8.712], [7.03, 10.539, 4.395], [1.391, 5.101, 1.168], [1.478, 7.98, 1.669], [1.141, 5.411, 8.981], [7.845, 7.141, 5.279], [2.474, 4.098, 6.409], [6.106, 7.021, 0.359], [8.579, 7.694, 8.821], [3.408, 3.119, 9.802], [5.059, 8.728, 8.335], [6.877, 7.706, 2.783], [8.368, 1.595, 0.432], [2.291, 8.469, 5.408], [3.991, 4.319, 1.927], [2.531, 8.751, 8.106], [9.414, 10.312, 8.793], [9.584, 5.993, 2.914], [2.146, 6.134, 4.232], [3.986, 1.545, 4.454], [3.728, 5.999, 9.97], [8.946, 4.731, 0.207], [9.926, 2.389, 8.129], [5.794, 10.019, 1.983], [4.732, 3.199, 7.556], [0.732, 2.546, 0.012], [1.969, 10.551, 10.133], [7.312, 9.617, 10.362], [1.371, 1.782, 4.682], [3.047, 9.998, 3.276], [4.248, 7.411, 2.639], [0.265, 8.068, 9.551], [6.814, 1.364, 8.698], [9.102, 7.719, 0.83], [3.652, 6.575, 7.075], [5.073, 8.044, 5.455], [9.937, 8.832, 3.868], [0.804, 0.463, 2.423]], "W": [[5.316, 2.258, 9.376], [9.035, 8.929, 10.149], [2.35, 0.938, 3.336], [5.327, 8.276, 1.517], [3.617, 8.448, 6.632]], "Zn": [[10.244, 1.395, 1.166], [3.701, 9.82, 9.439], [1.006, 5.177, 5.748], [8.931, 10.421, 6.48], [5.444, 0.65, 3.447], [5.146, 6.941, 9.011], [5.921, 9.823, 5.732], [10.263, 2.577, 4.202], [0.258, 8.487, 5.424], [1.246, 9.804, 1.024], [7.549, 1.831, 4.761], [10.396, 7.739, 2.408], [2.035, 1.684, 9.509], [6.132, 6.734, 4.422], [6.897, 0.471, 0.888], [8.732, 1.397, 9.239], [10.346, 6.67, 8.138], [3.575, 5.43, 5.407], [6.028, 4.448, 6.619], [8.048, 8.856, 3.994], [6.454, 10.074, 8.569], [7.847, 3.09, 1.626], [7.631, 5.092, 9.228], [10.369, 4.583, 1.816], [2.649, 5.369, 2.656], [5.113, 5.001, 0.505], [5.437, 3.776, 3.21], [2.526, 8.053, 3.446], [8.998, 3.559, 6.789], [9.3, 5.957, 4.879], [7.491, 7.472, 7.148], [0.281, 1.419, 6.529], [2.503, 3.398, 0.826]]}}, "structure_relaxed_by_dft": {"cubic_cell_side_angstrom": 10.702, "positions_angstrom": {"In": [[3.095, 4.712, 8.311], [7.912, 6.186, 1.575], [3.494, 1.751, 6.505], [1.763, 6.797, 10.511], [0.828, 9.894, 8.443], [10.41, 3.945, 9.504]], "O": [[0.094, 10.014, 6.527], [9.31, 1.344, 5.44], [5.291, 4.985, 4.741], [4.098, 10.266, 6.357], [10.655, 6.75, 6.226], [7.372, 9.474, 6.973], [6.413, 5.956, 7.872], [1.81, 1.246, 7.627], [6.593, 2.149, 2.999], [9.18, 5.002, 8.108], [6.079, 3.941, 9.765], [10.016, 10.066, 0.535], [9.716, 2.88, 2.41], [6.655, 4.623, 1.855], [10.114, 4.184, 5.255], [2.953, 1.861, 1.961], [7.301, 3.234, 5.958], [4.067, 8.734, 0.309], [5.377, 1.613, 0.31], [4.253, 0.845, 8.686], [7.001, 10.512, 4.392], [1.418, 5.129, 1.151], [1.487, 7.978, 1.668], [1.146, 5.41, 8.958], [7.829, 7.119, 5.266], [2.465, 4.058, 6.402], [6.094, 6.992, 0.351], [8.54, 7.669, 8.827], [3.403, 3.123, 9.774], [5.064, 8.707, 8.302], [6.845, 7.684, 2.765], [8.345, 1.609, 0.427], [2.271, 8.451, 5.416], [3.997, 4.302, 1.924], [2.534, 8.712, 8.117], [9.401, 10.288, 8.784], [9.572, 5.972, 2.906], [2.122, 6.117, 4.224], [3.982, 1.571, 4.44], [3.724, 5.995, 9.951], [8.925, 4.731, 0.195], [9.915, 2.381, 8.114], [5.762, 9.983, 1.983], [4.734, 3.19, 7.542], [0.729, 2.56, 0.018], [1.957, 10.536, 10.125], [7.29, 9.608, 10.363], [1.376, 1.778, 4.7], [3.076, 9.985, 3.293], [4.207, 7.355, 2.624], [0.257, 8.066, 9.54], [6.803, 1.367, 8.646], [9.097, 7.728, 0.854], [3.641, 6.542, 7.052], [5.07, 8.024, 5.451], [9.904, 8.839, 3.853], [0.792, 0.447, 2.465]], "W": [[5.306, 2.253, 9.348], [9.011, 8.921, 10.139], [2.351, 0.94, 3.341], [5.303, 8.246, 1.52], [3.615, 8.42, 6.625]], "Zn": [[10.228, 1.38, 1.16], [3.698, 9.814, 9.427], [1.005, 5.164, 5.741], [8.909, 10.409, 6.458], [5.408, 0.627, 3.44], [5.171, 6.943, 9.035], [5.899, 9.834, 5.761], [10.261, 2.571, 4.182], [0.244, 8.467, 5.408], [1.231, 9.802, 1.038], [7.535, 1.813, 4.713], [10.392, 7.715, 2.419], [2.035, 1.687, 9.508], [6.112, 6.7, 4.415], [6.888, 0.495, 0.948], [8.714, 1.393, 9.226], [10.321, 6.662, 8.126], [3.558, 5.407, 5.383], [6.027, 4.443, 6.602], [8.008, 8.829, 3.999], [6.451, 10.056, 8.571], [7.853, 3.115, 1.593], [7.622, 5.087, 9.215], [10.401, 4.574, 1.82], [2.703, 5.44, 2.619], [5.119, 4.981, 0.505], [5.435, 3.738, 3.198], [2.51, 8.06, 3.457], [8.977, 3.538, 6.767], [9.282, 5.932, 4.871], [7.47, 7.461, 7.136], [0.274, 1.421, 6.514], [2.508, 3.411, 0.827]]}}, "run_times": ["r²SCAN response to a field in our DFT code, 4 runs (99 to 102 atoms): 29 to 44 s each on one H100."]}